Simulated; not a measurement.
{"formula": "TiNiRhAu", "space_group": "Pmmm", "property": "relaxed structure and formation energy", "method": {"name": "r²SCAN", "program": "our DFT code", "known_error": "On alloys and other crystals with few anions or none in our tests, it missed measured formation enthalpies by 0.05 eV per atom and volumes by 1.5% on average. Its competing phases and elements may have used any of our builds. Put on one zero, their energies agreed within 0.13 meV per atom in nine of ten, but about one magnetic run in fifty ended in another state."}, "notes": ["A learned potential took the relaxation's first steps, and DFT finished it. No distortion of lower symmetry was looked for, except any that an order of spins or orbitals brings, so the crystal may be unstable against one.", "The values with spin–orbit coupling rest on a further run, with no atom moved. All the others leave it out. In our tests on six compounds, our DFT code and VASP differed by 0.01 eV per atom on average in the coupling's effect on the formation energy.", "The hull is built from a list of measured and predicted phases of these elements, in the same method. Most of those were relaxed by a learned potential and then loosely by DFT, which in a few left the potential's cell as it was.", "In our tests the cohesive energies of 22 transition metals missed by 0.4 eV per atom on average, and a compound carries its elements' errors in proportion.", "The states at the Fermi level are averaged over about 0.1 eV.", "The formation energy is relative to ω-Ti (lower in r²SCAN than its usual form), ferromagnetic fcc Ni, fcc Rh and fcc Au.", "Our list of phases has no other structure of this formula, so none was compared."], "structure": {"cell": {"a": 3.672, "b": 3.75, "c": 4.062}, "sites": [["Ti", "1a", 0, 0, 0], ["Ni", "1d", 0.5, 0, 0.5], ["Rh", "1f", 0.5, 0.5, 0], ["Au", "1g", 0, 0.5, 0.5]], "relaxed_in": "r²SCAN", "before_relaxation": {"source": "a calculated one from the Alexandria database", "space_group": "Pmmm", "cell": {"a": 3.715, "b": 3.78, "c": 4.11}, "sites": [["Ti", "1a", 0, 0, 0], ["Ni", "1d", 0.5, 0, 0.5], ["Rh", "1f", 0.5, 0.5, 0], ["Au", "1g", 0, 0.5, 0.5]]}}, "values": {"formation_energy_eV_per_atom": -0.51, "energy_above_hull_meV_per_atom": 19, "cohesive_energy_eV_per_atom": 5.06, "band_gap_eV": 0.0, "states_at_fermi_level_per_eV_per_atom": 0.15, "unenhanced_sommerfeld_coefficient_mJ_per_K2_per_mol_of_atoms": 0.36, "density_g_per_cm3": 12.07, "volume_Å3_per_atom": 13.98, "magnetic_order": "none", "formation_energy_with_spin_orbit_eV_per_atom": -0.533, "band_gap_with_spin_orbit_eV": 0.0, "states_at_fermi_level_with_spin_orbit_per_eV_per_atom": 0.15, "dimensions_of_bonding": 3, "is_polar": false, "nearest_neighbours_Å": {"Ni–Au": 2.62, "Ti–Rh": 2.62}, "neighbours": {"Ti": "4 Rh at 2.62 Å, 4 Ni at 2.74 Å and 4 Au at 2.76 Å [cuboctahedron]", "Ni": "4 Au at 2.62 Å, 4 Ti at 2.74 Å and 4 Rh at 2.76 Å [cuboctahedron]", "Rh": "4 Ti at 2.62 Å, 4 Au at 2.74 Å and 4 Ni at 2.76 Å [cuboctahedron]", "Au": "4 Ni at 2.62 Å, 4 Rh at 2.74 Å and 4 Ti at 2.76 Å [cuboctahedron]"}, "shortest_distances_of_other_pairs_Å": {"Ti–Ti": 3.67, "Ni–Ni": 3.67, "Rh–Rh": 3.67, "Au–Au": 3.67}, "lowest_mixture_of_other_formulas": [{"formula": "TiRhAu2", "space_group": "P4/nmm", "share_of_atoms": 0.5, "formation_energy_eV_per_atom": -0.501, "structure_is_from": "Alexandria"}, {"formula": "TiNi2Rh", "space_group": "P4/mmm", "share_of_atoms": 0.5, "formation_energy_eV_per_atom": -0.556, "structure_is_from": "Alexandria"}], "energy_above_that_mixture_meV_per_atom": 19}, "notes_on_the_results": {"notes": ["No lower state came from starting with parallel spins.", "Its electrons could fill whole bands, but these overlap the next by at least 1.13 eV."]}, "run_times": {"relaxation_and_ground_state": ["The learned potential PET-OMat, first guess at the structure, which DFT may not use (4 atoms): 12 s on 4 vCPUs (AMD EPYC).", "Our DFT code, r²SCAN single point, 4 runs (4 atoms): from 7 s (150 k-points, spin-polarised) to 11 s (560 k-points, spin-polarised, light settings) on 4 vCPUs (AMD EPYC), summing to 36 s.", "Our DFT code, r²SCAN relaxation (4 atoms, 672 k-points, 5 steps): 14 s on 4 vCPUs (AMD EPYC).", "Our DFT code, r²SCAN relaxation (4 atoms, 3,718 k-points, 5 steps): 10 s on 16 vCPUs (AMD EPYC).", "Our DFT code, r²SCAN single point with band energies (4 atoms, 784 k-points, bands at 601 k-points): 13 s on 4 vCPUs (AMD EPYC).", "Our DFT code, r²SCAN single point with density of states (4 atoms, 2,662 k-points): 25 s on 4 vCPUs (AMD EPYC).", "Our DFT code, r²SCAN+SOC single point with density of states (4 atoms, 2,662 k-points): 29 s on 16 vCPUs (AMD EPYC).", "Together these used 17 vCPU-minutes."]}}